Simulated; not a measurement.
{"series": "Binding of C₆H₄O₂²⁻, to give Ga(III) with n × catecholate, at a net charge of +3 − 2n", "what_changes": "the number of ligands, n", "about": "These values are gathered from the members' own records, and the series may have further members that aren't given here. A pair of members is compared in the methods that have both. The methods disagree on it if two put it in opposite orders, each by more than any stated margin, and it's otherwise too close to tell if one is within that margin. Signs are counted likewise. A percentage is null where the mean size is within the margin. Agreement between methods doesn't show that they're right.", "quantities": [{"quantity": "log₁₀ K of binding, with 12 outer waters", "methods_and_checks": ["Single points in def2-TZVPD and SMD water, with any CCSD(T) in a local approximation (DLPNO) and near its basis limit, on B3LYP-D4's structures and vibrations of the lowest forms that a learned potential proposed, at 25 °C. Any CCSD(T) has ωB97M-V's outer waters. All methods share their arrangements, which scatter by about 6 kJ/mol a solute, so small differences between members may be chance. Against 553 binding constants that were measured, or follow from measured constants, ωB97M-V's values with 12 outer waters were 2.5 powers of ten off on average (50% of their mean size), with a mean error of +1.8. The other methods' average misses were: PBE0-D3(BJ) 3.3, r²SCAN-D4 2.9, CCSD(T) 2.5 (on 131). Between like-charged cases that differ only in the ion or the ligand, the 2741 changes were off by 67% of their measured mean size, and 92% of the 1754 of a power of ten or more had the right sign. Within one oxidation state, the 2708 changes were off by 67% of their measured mean size, and 92% of the 1736 of a power of ten or more had the right sign. The check of ωB97M-V, whose marks were 2 powers of ten, 50% and 85%, was missed."], "members": [{"member": "n = 1", "note": "[Ga(H₂O)₆]³⁺ + C₆H₄O₂²⁻ ⇌ [Ga(C₆H₄O₂)(H₂O)₄]⁺ + 2 H₂O.", "ωB97M-V": 22.2, "PBE0-D3(BJ)": 21.6, "r²SCAN-D4": 20.0, "CCSD(T)": 24.1}, {"member": "n = 2", "note": "[Ga(C₆H₄O₂)(H₂O)₄]⁺ + C₆H₄O₂²⁻ ⇌ [Ga(C₆H₄O₂)₂(H₂O)]⁻ + 3 H₂O.", "ωB97M-V": 18.0, "PBE0-D3(BJ)": 19.1, "r²SCAN-D4": 15.0}, {"member": "n = 3", "note": "[Ga(C₆H₄O₂)₂(H₂O)]⁻ + C₆H₄O₂²⁻ ⇌ [Ga(C₆H₄O₂)₃]³⁻ + H₂O.", "ωB97M-V": 12.9, "PBE0-D3(BJ)": 9.7, "r²SCAN-D4": 11.0}], "agreement": {"margin": 0.5, "all methods": {"on_each_member's_sign": {"agree": 3, "disagree": 0}, "on_each_pair's_order": {"agree": 3, "disagree": 0}}, "PBE0-D3(BJ) against ωB97M-V": {"on_each_member's_sign": {"agree": 3, "disagree": 0}, "on_each_pair's_order": {"agree": 3, "disagree": 0}, "mean_difference": -0.9, "mean_absolute_difference_as_percent_of_the_mean_size": 9.2, "mean_absolute_difference_in_changes_between_members_as_percent_of_their_mean_size": 46.2}, "r²SCAN-D4 against ωB97M-V": {"on_each_member's_sign": {"agree": 3, "disagree": 0}, "on_each_pair's_order": {"agree": 3, "disagree": 0}, "mean_difference": -2.37, "mean_absolute_difference_as_percent_of_the_mean_size": 13.4, "mean_absolute_difference_in_changes_between_members_as_percent_of_their_mean_size": 11.8}}}, {"quantity": "log₁₀ K of binding, with no outer waters", "methods_and_checks": ["Single points in def2-TZVPD and SMD water, with any CCSD(T) in a local approximation (DLPNO) and near its basis limit, on B3LYP-D4's structures and vibrations of the lowest forms that a learned potential proposed, at 25 °C. Each species' form was chosen by ωB97M-V, allowing for outer waters, and so needn't be its lowest without them, or in another method. Against 553 binding constants that were measured, or follow from measured constants, ωB97M-V's values with no outer waters were 9.3 powers of ten off on average (185% of their mean size), with a mean error of +9.3. The other methods' average misses were: PBE0-D3(BJ) 10.0, r²SCAN-D4 10.1, LC-ωPBE-D3(BJ) 10.4, CCSD(T) 9.1 (on 188). Between like-charged cases that differ only in the ion or the ligand, the 2741 changes were off by 121% of their measured mean size, and 93% of the 1754 of a power of ten or more had the right sign. Within one oxidation state, the 2708 changes were off by 120% of their measured mean size, and 93% of the 1736 of a power of ten or more had the right sign. The check of ωB97M-V, whose marks were 2 powers of ten, 50% and 85%, was missed."], "members": [{"member": "n = 1", "note": "[Ga(H₂O)₆]³⁺ + C₆H₄O₂²⁻ ⇌ [Ga(C₆H₄O₂)(H₂O)₄]⁺ + 2 H₂O.", "ωB97M-V": 43.7, "PBE0-D3(BJ)": 43.1, "r²SCAN-D4": 42.5, "LC-ωPBE-D3(BJ)": 44.4, "CCSD(T)": 45.7}, {"member": "n = 2", "note": "[Ga(C₆H₄O₂)(H₂O)₄]⁺ + C₆H₄O₂²⁻ ⇌ [Ga(C₆H₄O₂)₂(H₂O)]⁻ + 3 H₂O.", "ωB97M-V": 34.8, "PBE0-D3(BJ)": 35.1, "r²SCAN-D4": 33.4, "LC-ωPBE-D3(BJ)": 36.6}, {"member": "n = 3", "note": "[Ga(C₆H₄O₂)₂(H₂O)]⁻ + C₆H₄O₂²⁻ ⇌ [Ga(C₆H₄O₂)₃]³⁻ + H₂O.", "ωB97M-V": 20.7, "PBE0-D3(BJ)": 19.0, "r²SCAN-D4": 20.9, "LC-ωPBE-D3(BJ)": 19.7}], "agreement": {"margin": 0.5, "all methods": {"on_each_member's_sign": {"agree": 3, "disagree": 0}, "on_each_pair's_order": {"agree": 3, "disagree": 0}}, "PBE0-D3(BJ) against ωB97M-V": {"on_each_member's_sign": {"agree": 3, "disagree": 0}, "on_each_pair's_order": {"agree": 3, "disagree": 0}, "mean_difference": -0.667, "mean_absolute_difference_as_percent_of_the_mean_size": 2.6, "mean_absolute_difference_in_changes_between_members_as_percent_of_their_mean_size": 8.7}, "r²SCAN-D4 against ωB97M-V": {"on_each_member's_sign": {"agree": 3, "disagree": 0}, "on_each_pair's_order": {"agree": 3, "disagree": 0}, "mean_difference": -0.8, "mean_absolute_difference_as_percent_of_the_mean_size": 2.8, "mean_absolute_difference_in_changes_between_members_as_percent_of_their_mean_size": 7.0}, "LC-ωPBE-D3(BJ) against ωB97M-V": {"on_each_member's_sign": {"agree": 3, "disagree": 0}, "on_each_pair's_order": {"agree": 3, "disagree": 0}, "mean_difference": 0.5, "mean_absolute_difference_as_percent_of_the_mean_size": 3.5, "mean_absolute_difference_in_changes_between_members_as_percent_of_their_mean_size": 12.2}}}, {"quantity": "the product's shortest bond from the centre to that ligand, in Å", "methods_and_checks": ["B3LYP-D4 in C-PCM water, with no outer waters. Each species' form was chosen by ωB97M-V, allowing for outer waters, and so needn't be its lowest without them, or in another method."], "members": [{"member": "n = 1", "note": "In [Ga(C₆H₄O₂)(H₂O)₄]⁺.", "B3LYP-D4": 1.907}, {"member": "n = 2", "note": "In [Ga(C₆H₄O₂)₂(H₂O)]⁻.", "B3LYP-D4": 1.91}, {"member": "n = 3", "note": "In [Ga(C₆H₄O₂)₃]³⁻.", "B3LYP-D4": 2.004}]}]}